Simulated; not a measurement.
{"formula": "C7H7N3O2S", "space_group": "P-1", "property": "refractive index and optical absorption", "method": {"name": "r²SCAN+rVV10 by independent particles, moved to HSE06's gap, without excitons, local fields, phonons or spin–orbit coupling", "program": "dft", "known_error": "In our tests on three crystals of molecules or rare-gas atoms the refractive index was 6 to 9% too high, partly because their relaxed cells are denser than the measured ones."}, "notes": ["Local fields, which are strong in a molecule or a molecular ion, would lower the index most along its bonds, and can halve the birefringence, though they hardly changed a carbonate's.", "The onsets rest on HSE06's gap, which is too narrow in such crystals, and leave out excitons, which lower a real edge and so take back much of that error, or reverse it. In our two tests, that gap lay 0.3 and 0.4 eV above the measured edge of absorption.", "Coordinates of k are in the reciprocal axes of the conventional cell."], "caution": "The crystal's structure or ground state is in some doubt; see the notes after the results.", "structure": {"cell": {"a": 7.244, "b": 8.528, "c": 7.662, "alpha": 72.07, "beta": 71.05, "gamma": 68.16}, "sites": [["C", "2i", 0.1801, 0.233, 0.2247], ["C", "2i", 0.2157, 0.261, 0.0281], ["C", "2i", 0.1925, 0.3517, 0.3052], ["C", "2i", 0.2549, 0.4142, 0.9127], ["C", "2i", 0.236, 0.501, 0.1883], ["C", "2i", 0.2644, 0.5344, -0.007], ["C", "2i", 0.2925, 0.095, 0.7846], ["H", "2i", 0.0981, 0.0706, 0.0435], ["H", "2i", 0.146, 0.1163, 0.3138], ["H", "2i", 0.1708, 0.3285, 0.4563], ["H", "2i", 0.2726, 0.4413, 0.7615], ["H", "2i", 0.2912, 0.6546, 0.9068], ["H", "2i", 0.4678, 0.8905, 0.4426], ["H", "2i", 0.5306, 0.1903, 0.7395], ["O", "2i", 0.2525, 0.5861, 0.4396], ["O", "2i", 0.2898, 0.7568, 0.1635], ["N", "2i", 0.1971, 0.1376, 0.9562], ["N", "2i", 0.2592, 0.6218, 0.2697], ["N", "2i", 0.4549, 0.1466, 0.6825], ["S", "2i", 0.2014, 0.9784, 0.7081]], "relaxed_in": "r²SCAN+rVV10", "starting_structure": "a measured one from the Crystallography Open Database"}, "values": {"refractive_index_at_long_wavelengths": 1.98, "electronic_permittivity": 3.9, "refractive_index_at_589_nm": 2.17, "refractive_index_at_589_nm_by_polarisation": {"at 34° from a": 1.64, "at 48° from c": 2.0, "at 29° from b": 2.73}, "birefringence_at_long_wavelengths": 0.746, "birefringence_at_589_nm": 1.088, "abbe_number": null, "onset_of_direct_absorption_at_1_per_μm_eV": 2.68, "onset_above_band_gap_eV": 0.09, "onset_of_direct_absorption_at_10_per_μm_eV": 2.85, "direct_absorption_at_589_nm_per_μm": 0, "efficiency_of_an_ideal_solar_cell_0.5_μm_thick_by_direct_absorption_percent": 8.9}, "ground_state": {"method": "r²SCAN+rVV10", "program": "dft", "energy_above_hull_meV_per_atom": 325, "magnetic_order": "none"}, "notes_on_the_results": {"notes": ["Every transition is moved up by 0.72 eV, which makes the least direct gap 2.63 eV, as in HSE06. The band gap in HSE06 is 2.60 eV, and without phonons nothing is absorbed between the two.", "The transition across r²SCAN+rVV10's least direct gap, at the zone-boundary point k = (0, 0, 0.5), is forbidden or nearly so: its Kane energy 2|p|²/m is under 0.01 eV. The first transition at that point whose mean Kane energy is 1 eV or more lies 2.44 eV higher.", "Some polarisation reaches 1 per μm at 2.66 eV, and at 2.82 eV all of them do, a spread of 0.16 eV. The first polarisation lies at 26° from b and the last at 42° from c, 83° apart.", "Up to 10 eV, the mean ε₂, smoothed by 0.1 eV, has 6 peaks, of which the lowest in energy and the most prominent are 6.1 at 3.0 eV, 3.7 at 5.1 eV, 2.8 at 6.2 eV and 2.7 at 7.3 eV.", "The mean index rises by 0.3021 from 656 to 486 nm, for an Abbe number of 3.9, which doesn't count, since the crystal absorbs at or near those wavelengths.", "Sunlight (AM1.5G) offers 5.1 mA/cm² above the band gap of 2.60 eV, of which a film 500 nm thick on a mirror, with no reflection at its front, absorbs 4.2. With only the radiative loss of a perfect absorber with that gap, a film's efficiency would be 8.9%.", "The remaining notes are on the crystal's structure and ground state.", "Its volume ends 9% smaller and its cell's a ends 11% shorter than in the measured structure from which it began. The calculation leaves out thermal and zero-point expansion.", "In our tests on crystals of molecules, so narrow a gap in r²SCAN+rVV10 was typically 25 to 40% narrower than HSE06's, which may itself be too narrow."]}, "run_times": {"this_property": ["HSE06 single point with band energies (40 atoms, 36 k-points, bands at 6 k-points): 22 s on 32 vCPUs (AMD EPYC).", "r²SCAN+rVV10 single point with independent-particle optics (40 atoms, 48 k-points, 166 bands, k·p interpolation between the k-points): 33 s on 16 vCPUs (AMD EPYC).", "r²SCAN+rVV10 single point with independent-particle optics (40 atoms, 48 k-points, 1 k-point for the optics, 53 empty bands): 22 s on 16 vCPUs (AMD EPYC).", "Together these used 26 vCPU-minutes."]}}